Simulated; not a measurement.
{"step": "CH3C* → CH3* + C*", "face": "C49-TiSi₂(021)", "about": "Part of a network of reactions for the thermal atomic layer deposition of TiSi2 on itself. The slab was cut from the crystal at rev-vdW-DF2's lattice (a = 3.537, b = 13.585, c = 3.572 Å), and is 8.6 Å thick, with its lowest 56% of atoms held and Si outermost. In rev-vdW-DF2 it had the lowest surface energy, by only 0.1%, of 34 endings of 9 low-index faces that aren't polar, each in its smallest cell, at chemical potentials midway between those of the film's equilibria with its two neighbouring solids. In rev-vdW-DF2's tests of this slab with Cl, CO and an adatom, a finer k-mesh than the energies' moved an energy of adsorption by up to 0.010 eV (0.7%), a wider cell (where the site was the same) by 0.01 eV (0.8%), and more held layers by 0.04 eV (3.3%), where the percentages are of those energies' mean size. By rev-vdW-DF2's static energies this ending would take up more Si even at the film's Si-poor limit, so a lone fragment here binds to a face that would probably be partly covered. The solid TiSi2 of a cycle's reactions is the usual form, against which this one's static energy is -0.015 eV an atom in rev-vdW-DF2. The film is taken to be this form of the crystal, though it may grow in another, or be amorphous.", "method": "Plane-wave PAW DFT in our DFT code. rev-vdW-DF2 made the structures and vibrations, from starts that learned potentials proposed, and r²SCAN+rVV10, optB88-vdW and RPBE are single points on those structures. optB88-vdW is close kin to rev-vdW-DF2, so their agreement shows little, and RPBE has no dispersion, so it binds large fragments too weakly. A star marks what is adsorbed. Each fragment is alone in its cell on a clean face, where a film that grows is crowded and rough. Energies are electronic, with no zero-point energy unless they say so. The slab is Ti30Si60, with its lowest 50 atoms held, in a cell of 1.36 nm² by 25 Å, with a dipole correction. Its k-mesh is 2×2 shifted for structures and 3×3 for energies, which are extrapolated from a Gaussian smearing of 0.2 eV. Each energy had a search for lower electronic states. rev-vdW-DF2's also tested for a magnet, and the other methods have spin only where it found one. Wavenumbers are with the slab held still, so by the reduced mass the stretch of a bond to one of its atoms is too low, by up to about half where that atom is much the lighter. Reactants and products are each at their lowest found, and apart, from runs that aren't among those timed here. Atoms count as bonded within 1.22 times the sum of their covalent radii plus 0.1 Å, and hollows of different stacking aren't told apart.", "search": "The learned potential PET-MAD began 18 scans and 40 guesses with the bonds half made, and refined the lowest, which it also tried at 24 other places. Another learned potential climbed from 32 copies of the lowest tops. DFT tried 4 of the lowest paths, and a lower one may exist. Moves between sites and conformers are taken to be faster than the step. One calculator jumped between all these structures, which is the likely cause of any warning on its trajectory's energy.", "known_errors": ["Against 15 barriers of small molecules on Ru, Rh, Ir and NiAl, derived from measurements (three are those of functionals that match molecular beams, one of them RPBE), the mean absolute error was 0.41 eV (46% of the mean size) in rev-vdW-DF2, 0.50 (55%) in r²SCAN+rVV10, 0.35 (39%) in optB88-vdW and 0.16 (18%) in RPBE. On average rev-vdW-DF2 put the 7 from the gas 0.56 eV (77%) too low, the 5 splittings on the surface 0.29 eV (31%) too low and the 3 recombinations 0.28 eV (22%) too high. In rev-vdW-DF2, 29 differences between them of over 0.2 eV (0.87 on average) were 58% off, and 86% had the right sign. So rev-vdW-DF2 missed our pass mark (0.2 eV and 25%, with differences under 50% off and 85% right in sign). RPBE met it. Trends between faces are barely tested. No measured case had a halogen, a precursor or a large ligand, or was on Mo or a silicide.", "A random 162 steps were searched again on PET-MAD alone, about three times as hard and from another seed. In rev-vdW-DF2 its top was over 0.1 eV lower (about 14% of a typical barrier) in 24, and that much higher in 11. Only 10 of the lower ones were converged saddles that lead to the products, and those were at most 0.5 eV lower.", "As a test of the program alone, VASP made r²SCAN+rVV10 single points on the same structures for 1099 steps of smaller fragments without spin. Its barriers differed from our DFT code's by a mean 0.004 eV (0.6% of their mean size), and by at most 0.03."], "outcome": "The top is a saddle that was converged on DFT's forces, with a negative curvature along its mode. DFT relaxations from its two sides gave the structures before and after it. Those could stop at 0.05 eV/Å, so either may be a shelf and no true minimum.", "top_above_the_reactants_eV": {"rev-vdW-DF2": 1.42, "r²SCAN+rVV10": 1.51, "optB88-vdW": 1.4, "RPBE": 1.45, "range": "0.11 eV, 8% of their mean size (0.11 eV without RPBE)"}, "reaction_energy_eV": {"rev-vdW-DF2": -0.4, "r²SCAN+rVV10": -0.49, "optB88-vdW": -0.43, "RPBE": -0.23, "range": "0.26 eV, 67% of their mean size (0.09 eV without RPBE)", "signs": "agree"}, "rates": {"about": "By transition-state theory, at kT/h over the highest in free energy of the top and the two sides, with no tunnelling, diffusion or count of equivalent paths. Where two fragments meet, a constant is per site, and is to be multiplied by both coverages. The adsorbate's atoms vibrate harmonically on a rigid slab, with imaginary modes and those under 50 cm⁻¹ raised to that, which understates the entropy of what is loosely bound.", "°C": [200, 300, 400], "forward": {"rev-vdW-DF2_zero_point_change_to_the_top_eV": -0.08, "rev-vdW-DF2_prefactor_over_the_top_at_300_°C_per_s": "3.8e+12", "log10_rate_constant_per_s": {"rev-vdW-DF2": [-1.7, 0.8, 2.6], "r²SCAN+rVV10": [-2.7, 0.0, 1.9], "optB88-vdW": [-1.6, 1.0, 2.7], "RPBE": [-2.1, 0.5, 2.4], "range": [1.1, 1.0, 0.8], "range_without_RPBE": [1.1, 1.0, 0.8]}}, "backward": {"rev-vdW-DF2_zero_point_change_to_the_top_eV": -0.02, "rev-vdW-DF2_prefactor_over_the_top_at_300_°C_per_s": "1.4e+13", "log10_rate_constant_per_s": {"rev-vdW-DF2": [-6.0, -2.6, -0.2], "r²SCAN+rVV10": [-8.0, -4.2, -1.6], "optB88-vdW": [-6.2, -2.8, -0.3], "RPBE": [-4.5, -1.4, 0.8], "range": [3.5, 2.8, 2.4], "range_without_RPBE": [2.0, 1.6, 1.4]}}}, "in_rev-vdW-DF2": {"apart": {"CH3C*": "C to 2 Si and 2 Ti", "CH3*": "C to 1 Si; H to 1 Ti", "C*": "C to 2 Si and 2 Ti"}, "along_the_path": {"before": {"eV_against_the_top_on_the_structures_mesh": -1.41, "parting_C1–C2_Å": 1.55, "bonded": "C to 2 Si and 2 Ti"}, "top": {"eV_against_the_top_on_the_structures_mesh": 0.0, "parting_C1–C2_Å": 2.1, "bonded": "C to 2 Si and 2 Ti; C to 1 Si"}, "after": {"eV_against_the_top_on_the_structures_mesh": -1.37, "parting_C1–C2_Å": 3.05, "bonded": "C to 2 Si and 2 Ti; C to 1 Si"}}, "at_the_top": {"bonds_to_the_slab_Å": {"C1–Si(s)": [1.8, 1.83], "C1–Ti(s)": [2.23, 2.23], "C2–Si(s)": [2.16]}, "own_bonds_Å": {"C2–H3": 1.1, "C2–H4": 1.09, "C2–H5": 1.1}, "bader_charge_e": -2.16, "bader_charges_e": {"C1": -2.0, "C2": -0.32, "H3": 0.05, "H4": 0.06, "H5": 0.05}, "work_function_eV": {"clean": 4.95, "with_it": 4.59}, "d_band_centre_of_the_bonded_atoms_when_clean_eV": 1.01, "largest_move_of_a_slab_atom_Å": 0.15, "wavenumbers_cm-1": "486i 105 125 260 326 352 721 726 864 1136 1351 1398 2933 3047 3064", "structure_Å": "C1 0.00 0.00 0.10; C2 -0.53 -0.60 2.04; H3 -1.55 -0.40 2.41; H4 0.12 0.23 2.33; H5 -0.11 -1.55 2.41; Ti(s) 1.17 -1.31 -1.27; Ti(s) -1.46 0.97 -1.27; Si(s) 1.17 1.34 -0.21; Si(s) -1.20 -1.39 0.15"}}, "run_times": ["a search for a fragment's poses with the learned potential PET-MAD (95 atoms): 371 s on 16 vCPUs (Intel Xeon).", "a search for a step's saddles with the learned potential PET-MAD (95 atoms): 1,665 s on 16 vCPUs (Intel Xeon).", "rev-vdW-DF2 search for a saddle and its ends in our DFT code, with the learned potential PET-MAD choosing the steps, 2 runs (95 atoms): 536 to 1,198 s each on 16 vCPUs (AMD EPYC, Intel Xeon).", "rev-vdW-DF2 relaxation of a slab in our DFT code (90 atoms): 52 s on 16 vCPUs (Intel Xeon).", "rev-vdW-DF2 single point on a slab in our DFT code, with a search for lower electronic states, 3 runs (90 to 95 atoms): 31 to 283 s each on 16 vCPUs (AMD EPYC, Intel Xeon).", "r²SCAN+rVV10 single point on a slab in our DFT code, with a search for lower electronic states, 2 runs (90 to 95 atoms): 119 to 130 s each on 16 vCPUs (AMD EPYC).", "optB88-vdW single point on a slab in our DFT code, with a search for lower electronic states, 2 runs (90 to 95 atoms): 33 to 47 s each on 16 vCPUs (AMD EPYC).", "RPBE single point on a slab in our DFT code, with a search for lower electronic states, 2 runs (90 to 95 atoms): 44 to 145 s each on 16 vCPUs (AMD EPYC, Intel Xeon).", "searches for saddles and their ends with a learned potential, and not DFT (95 atoms): 40 s on one shared H100.", "rev-vdW-DF2 force constants of an adsorbate by finite differences in our DFT code (95 atoms): 379 s on 16 vCPUs (AMD EPYC)."]}